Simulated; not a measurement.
{"formula": "MgS", "space_group": "P4_2/mnm", "property": "Bader charges", "method": {"name": "r²SCAN, with Bader's analysis of the density", "program": "our DFT code", "known_error": "In our tests on over 100 crystals, our DFT code's and VASP's mean charges of an element differed by 0.01 e in the median, and by about 0.3 e at most, in perchlorates, where our DFT code's match a calculation with all the electrons."}, "notes": ["A Bader charge is not an oxidation state: in a salt it's usually smaller, and in an alloy it also counts how the atoms share the space.", "Our own script averages the atoms' charges, and gives any maximum of the density on a bond between two like atoms of a non-metal or metalloid to those atoms.", "The remaining notes are on the crystal's structure and ground state.", "The gap in r²SCAN is typically 20 to 30% too narrow, by our tests."], "structure": {"cell": {"a": 6.824, "c": 4.064}, "sites": [["Mg", "4f", 0.1731, 0.1731, 0], ["S", "4g", 0.1885, 0.8115, 0]], "relaxed_in": "r²SCAN", "starting_structure": "a calculated one from the Alexandria database"}, "values": {"mean_charges_e": {"Mg": 1.68, "S": -1.68}, "mean_basin_volumes_Å3": {"Mg": 6.4, "S": 40.9}}, "ground_state": {"method": "r²SCAN", "program": "our DFT code", "energy_above_hull_meV_per_atom": 51, "magnetic_order": "none"}, "notes_on_the_results": {"notes": ["The remaining notes are on the crystal's structure and ground state.", "The crystal lies 51 meV per atom above another structure of this formula, a measured one (COD 9008672) in space group Fm-3m."]}, "run_times": {"this_property": ["Our DFT code, r²SCAN single point with Bader charges (8 atoms, 192 k-points): 8 s on 4 vCPUs (AMD EPYC)."]}}